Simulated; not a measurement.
{"formula": "Ce5Ru3Al2", "space_group": "R3", "property": "magnetic moments under pressure", "method": {"name": "r²SCAN, from cells of slightly less and more volume with the shape and atoms relaxed, at 0 K", "program": "dft", "known_error": "In our tests of r²SCAN on three strongly magnetic metals, the net moment's fall with pressure was within 12% of the measured one in two of them, but three times too small in YFe₂, and in 29 crystals whose d ln m/d ln V was 1 or more, another meta-GGA found no magnetic order in half, and typically differed by a factor of two in the rest."}, "notes": ["The remaining notes are on the crystal's structure and ground state.", "r²SCAN leaves the 4f electron of trivalent Ce at the Fermi level, which can make an insulator a metal. A partly filled 4f shell has several states in r²SCAN, and a calculation can end in one that is up to 0.1 eV per atom above the lowest.", "r²SCAN can give a metal moments that are too large, or that the real one lacks, and can choose the wrong order."], "caution": "Some of these results are doubtful; see the notes after them.", "values": {"log_moment_slope_with_log_volume": null, "hydrostatic_bulk_modulus_GPa": null}, "structure": {"cell": {"a": 13.872, "c": 8.278}, "sites": [["Ce", "3a", 0, 0, 0], ["Ce", "9b", 0.021, 0.7854, 0.7271], ["Ce", "9b", 0.0682, 0.1869, 0.329], ["Ce", "9b", 0.0999, 0.4156, 0.5863], ["Ru", "9b", 0.1628, 0.4667, 0.2441], ["Ru", "9b", 0.1644, 0.6938, 0.7747], ["Al", "3a", 0, 0, 0.6144], ["Al", "9b", 0.1396, 0.7726, 0.0514]], "relaxed_in": "r²SCAN", "starting_structure": "a calculated one from the Materials Project"}, "ground_state": {"method": "r²SCAN", "program": "dft", "energy_above_hull_meV_per_atom": 28, "magnetic_order": "ferromagnetic"}, "notes_on_the_results": {"notes": ["Under pressure the cell has a strain that costs next to nothing, so no slope is given.", "Its elastic constants didn't settle whether the structure is mechanically stable, and these results are for it with its symmetry kept."]}, "run_times": {"this_property": ["r²SCAN relaxation in a fixed cell (20 atoms, 6×6×6 k-mesh, spin-polarised, 3 steps): 16 min on 16 vCPUs (AMD EPYC).", "r²SCAN relaxation in a fixed cell, 2 runs (20 atoms, 6×6×6 k-mesh, spin-polarised): 59 min (8 steps) and 2.0 h (15 steps) on 32 vCPUs (AMD EPYC).", "r²SCAN relaxation in a fixed cell, with its SCF unconverged, 2 runs (20 atoms, 6×6×6 k-mesh, spin-polarised): 12 to 14 min each on 16 vCPUs (AMD EPYC).", "Together these used 108 vCPU-hours."]}}